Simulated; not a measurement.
{"formula": "YZn2Ga", "space_group": "P6_3/mmc", "property": "plasma frequency and Fermi velocity", "method": {"name": "r²SCAN", "program": "The DFT code and BoltzTraP2 26.3.1", "known_error": "In our tests on 28 metals, its plasma frequencies missed the measured ones by 13% in the median and were mostly too high, most of all in the magnets Fe and FeSn, at 1.7 and 2.6 times the measured."}, "notes": ["BoltzTraP2 interpolated the bands from 728 irreducible k-points. The sums over the Fermi surface are at 300 K, without spin–orbit coupling. The plasma frequency is Drude's, unscreened. All electrons are taken to have one mean free path λ, which isn't calculated. Correlations that make electrons heavier are left out."], "structure": {"cell": {"a": 4.295, "c": 9.262}, "sites": [["Y", "2c", "1/3", "2/3", 0.25], ["Zn", "4f", "1/3", "2/3", 0.5868], ["Ga", "2a", 0, 0, 0]], "relaxed_in": "r²SCAN", "starting_structure": "a calculated one from the Alexandria database"}, "values": {"plasma_frequency_eV": 3.04, "rms_fermi_velocity_1e5_m_per_s": 6.53, "resistivity_times_mean_free_path_1e-16_ohm_m2": 36.9, "lowest_plasma_frequency_eV": 2.95, "highest_plasma_frequency_eV": 3.2, "resistivity_times_mean_free_path_along_best_axis_1e-16_ohm_m2": 34.6, "resistivity_times_mean_free_path_along_worst_axis_1e-16_ohm_m2": 38.3}, "ground_state": {"method": "r²SCAN", "program": "dft", "energy_above_hull_meV_per_atom": 108, "magnetic_order": "none"}, "notes_on_the_results": {"notes": ["The plasma frequency is 2.95 eV in the ab plane and 3.20 along c, with a root mean square of 3.04. On their own k-mesh, these sums have 0.15 states per eV and atom at the Fermi level.", "The resistivity times λ is 38.3 × 10⁻¹⁶ Ω m² in the ab plane and 34.6 along c, with a harmonic mean of 36.9."]}, "run_times": {"this_property": ["r²SCAN single point with band energies, 2 runs (8 atoms, 405 k-points): 16 s (bands at 48 k-points) and 22 s (bands at 108 k-points) on 4 vCPUs (Intel Xeon).", "r²SCAN single point with band energies, 5 runs (8 atoms, 405 k-points): from 5 s (bands at 320 k-points) to 17 s (bands at 728 k-points) on 16 vCPUs, summing to 60 s.", "BoltzTraP2, band interpolation and Boltzmann transport, 4 runs (8 atoms, 6 bands): from 5 s (48 irreducible k-points) to 10 s (728 irreducible k-points) on 4 vCPUs (AMD EPYC), summing to 27 s.", "Together these used 20 vCPU-minutes."]}}